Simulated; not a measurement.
{"formula": "Zn2Ga2O5", "space_group": "R3m", "property": "infrared spectrum", "method": {"name": "r²SCAN, from the harmonic vibrations at Γ and the Born charges", "program": "dft", "known_error": "In our tests of r²SCAN on 200 measured infrared and Raman lines of 41 crystals, half of the frequencies were within 1.6% and nine in ten within 7%, soft ones worst, but no intensity was compared with a measurement."}, "notes": ["By symmetry, the optical modes are 8A1 + 8E, seen in both Raman and infrared spectra.", "Only a few kinds of bond are examined in naming a mode's motion, so it may also stretch others.", "The lines are at their harmonic, transverse frequencies. Stability away from Γ wasn't calculated. Intensities are areas, averaged over directions and for a mole of the formula as it's written. A relative one has the largest as 100. Brackets give the direction of the field that is absorbed. Only the main shares of the kinetic energy are given.", "The remaining notes are on the crystal's structure and ground state.", "The gap of an oxide of Zn, Cd, In or tetravalent Sn in r²SCAN is often half the real one."], "values": {"infrared_active_lines": 16, "strongest_line_cm-1": 266, "its_intensity_km_per_mol": 1601, "total_intensity_km_per_mol": 5238, "highest_polar_longitudinal_frequency_cm-1": 736, "lines": [{"frequency_cm-1": 64, "symmetry": "E (⊥ c)", "relative_intensity": 0, "raman_active": true, "kinetic_energy": "Ga 66%, O 21%"}, {"frequency_cm-1": 93, "symmetry": "E (⊥ c)", "relative_intensity": 0, "raman_active": true, "kinetic_energy": "Zn 87%"}, {"frequency_cm-1": 142, "symmetry": "E (⊥ c)", "relative_intensity": 0, "raman_active": true, "kinetic_energy": "Ga 53%, Zn 36%"}, {"frequency_cm-1": 184, "symmetry": "A1 (∥ c)", "relative_intensity": 3, "raman_active": true, "kinetic_energy": "Ga 69%, O 27%"}, {"frequency_cm-1": 204, "symmetry": "A1 (∥ c)", "relative_intensity": 0, "raman_active": true, "kinetic_energy": "Zn 90%"}, {"frequency_cm-1": 266, "symmetry": "E (⊥ c)", "relative_intensity": 100, "raman_active": true, "kinetic_energy": "O 75%, Ga 24%", "motion": "stretches Ga–O"}, {"frequency_cm-1": 277, "symmetry": "A1 (∥ c)", "relative_intensity": 21, "raman_active": true, "kinetic_energy": "Zn 51%, Ga 27%, O 22%"}, {"frequency_cm-1": 314, "symmetry": "A1 (∥ c)", "relative_intensity": 62, "raman_active": true, "kinetic_energy": "Ga 49%, O 47%", "motion": "stretches Ga–O"}, {"frequency_cm-1": 333, "symmetry": "E (⊥ c)", "relative_intensity": 0, "raman_active": true, "kinetic_energy": "O 100%", "motion": "stretches Ga–O"}, {"frequency_cm-1": 451, "symmetry": "E (⊥ c)", "relative_intensity": 38, "raman_active": true, "kinetic_energy": "O 86%", "motion": "stretches Zn–O"}, {"frequency_cm-1": 454, "symmetry": "E (⊥ c)", "relative_intensity": 40, "raman_active": true, "kinetic_energy": "O 86%", "motion": "stretches Zn–O"}, {"frequency_cm-1": 500, "symmetry": "A1 (∥ c)", "relative_intensity": 23, "raman_active": true, "kinetic_energy": "O 94%"}, {"frequency_cm-1": 569, "symmetry": "A1 (∥ c)", "relative_intensity": 0, "raman_active": true, "kinetic_energy": "O 95%", "motion": "stretches Ga–O"}, {"frequency_cm-1": 617, "symmetry": "A1 (∥ c)", "relative_intensity": 2, "raman_active": true, "kinetic_energy": "O 87%", "motion": "stretches Ga–O and Zn–O"}, {"frequency_cm-1": 651, "symmetry": "A1 (∥ c)", "relative_intensity": 0, "raman_active": true, "kinetic_energy": "O 95%", "motion": "stretches Zn–O"}, {"frequency_cm-1": 685, "symmetry": "E (⊥ c)", "relative_intensity": 40, "raman_active": true, "kinetic_energy": "O 85%, Ga 15%", "motion": "stretches Ga–O"}]}, "structure": {"cell": {"a": 3.176, "c": 33.635}, "sites": [["Zn", "3a", 0, 0, 0], ["Zn", "3a", 0, 0, 0.1598], ["Ga", "3a", 0, 0, 0.4133], ["Ga", "3a", 0, 0, 0.5798], ["O", "3a", 0, 0, 0.08], ["O", "3a", 0, 0, 0.2183], ["O", "3a", 0, 0, 0.3538], ["O", "3a", 0, 0, 0.4728], ["O", "3a", 0, 0, 0.9415]], "relaxed_in": "r²SCAN", "starting_structure": "a calculated one from the Alexandria database"}, "ground_state": {"method": "r²SCAN", "program": "dft", "energy_above_hull_meV_per_atom": 89, "magnetic_order": "none"}, "notes_on_the_results": {"notes": ["The Born charges, as means over directions and each element's atoms, are 2.10 for Zn, 3.12 for Ga and −2.09 for O. A line's dipole needn't follow from the mean Born charges, since their principal values run from 2.32 to 3.60 for Ga."]}, "run_times": {"this_property": ["r²SCAN DFPT Γ-point phonons, permittivity and Born charges with their ground state (9 atoms, 169 k-points, further k-points of its own for the field's response): 40 s on 16 vCPUs (AMD EPYC)."]}}